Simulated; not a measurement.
{"material": "amorphous SiO₂/largely crystalline HfO₂ with an oxide layer of 75% Lu and 25% P", "family": "dipole layers between amorphous silica and largely crystalline hafnia", "design": {"dopant": "Lu", "codopant": "P", "share": 25}, "added_cations_1e14_per_cm2": {"Lu": 5.44, "P": 1.81}, "method": "Learned potentials made this structure. NEP89 quenched the two films, and PET-MAD relaxed them, and then, with every mass set to 25 u, melted the middle of the stack at 5000 K, held it at 3200 K for 4.5 ps, cooled it to 1400 K in 9 ps and then to 100 K, and relaxed it. r²SCAN at 500 eV (PAW, Γ point, dipole correction) then relaxed it for up to 12 steps, towards 0.12 eV/Å. Atoms tagged 0 stayed where the potentials put them, and those tagged 2 moved as one body. The undoped stacks' and crystalline oxides' values were calculated beforehand in the DFT code, with the same PAW files. A threshold shift is the vacuum step of a blank, which is the same stack with a layer of HfO₂, less this stack's. In trials with P alone, no chain of bonds joined the silica to the hafnia in 3 of 16 cells. The shift of such a cell is that of two separate faces with the oxide between them, and not of a bonded gate stack.", "check_against_measurements": "This method missed its check: for six elements, differences between mean shifts were 0.32 V off, where 0.25 was allowed and predicting no change gives 0.44. That supports a large change's direction, and not its size. The other quantities are unchecked. No measured shift was compared for Lu. No measured shift was compared for P.", "limits": "There is no silicon channel, gate metal or fixed charge, and the layer was put at the interface by hand. The potentials have no explicit long-range electrostatics. PET-MAD's energies favour large dipoles more than r²SCAN's do, so it probably exaggerates differences between layers. The slab's free faces can set its gap. The melt's height is fixed by an assumed volume for each oxide, which the added thickness mostly repeats.", "note": "This is one small glass. Its step scatters from glass to glass by 0.6 to 1.2 V, depending on the layer, so only the mean of many is a prediction. A state's shares are as the DFT code divides it among the atoms, and another division would give other shares.", "zero_of_the_shifts": "The blank only adds HfO₂ to HfO₂, which should shift nothing, yet its vacuum step lies 0.26 ± 0.05 V from that of the stack with no layer, for an unknown cause. So the zero of these shifts is unsure by about that much, and those from the blank were mostly more negative than the measured ones.", "threshold_shift_of_all_cells_V": {"mean": -0.301, "standard_error": 0.088, "cells": 125, "mean_from_the_stack_with_no_layer": -0.046}, "r2SCAN": {"vacuum_step_hafnia_less_silica_eV": -0.29, "slab_gap_eV": 4.31, "highest_filled_state_shares": {"O": 0.96, "Si": 0.0, "Hf": 0.04, "Lu": 0.0, "P": 0.0}, "lowest_empty_state_shares": {"O": 0.43, "Si": 0.0, "Hf": 0.56, "Lu": 0.01, "P": 0.0}, "threshold_shift_V": -1.006, "largest_force_left_eV_per_angstrom": 0.105, "dopants": {"Lu": {"effective_coordination_number": 6.0, "oxygen_bond_angstrom": 2.238, "share_of_its_oxygens_on_Si": 0.37, "share_of_its_oxygens_on_Hf": 0.59}, "P": {"effective_coordination_number": 3.96, "oxygen_bond_angstrom": 1.53, "share_of_its_oxygens_on_Si": 0.25, "share_of_its_oxygens_on_Hf": 0.38}}, "Si_O_Si_bridges": 42, "oxygens_on_one_Si": 12, "O_O_bonds": 0}, "structure_from_the_learned_potentials": {"cell_angstrom": [10.5, 10.5, 29.0], "elements": "O O Si O O O O Si O O O Si O O O Si O Si Si O O O O O O O Si O Si Si O O O Si O O Si O Si O Si O O O O Si O O Si O Si O O O O Si O O Si O O Si Si O O Si Si O Si Si O O O O Hf O O O O O O O O O Hf Hf O Hf Hf O O Hf O Hf O O O Hf O Hf Hf O O O O O O Hf Hf O O O Hf Hf O O Hf O Hf O O Hf O O O Hf O O O O Hf Hf O Hf O O O Hf O O O O Hf Hf O Lu O O Lu O P P Lu O O Lu O O O O O Lu O Lu O O", "tags": "1000100110000110010010110010011010101111100110011111001110000100111100112212111222122212111221121121212122212211121212112222122111122211211121211111111111111111111111", "positions_angstrom": [[6.465, 9.116, 9.678], [10.329, 9.98, 5.279], [3.38, 1.358, 5.982], [6.757, 5.049, 8.176], [0.95, 9.966, 9.736], [6.169, 8.656, 5.478], [4.841, 9.188, 7.661], [4.029, 8.92, 11.717], [5.461, 9.414, 12.275], [3.032, 5.545, 5.054], [8.821, 7.913, 5.355], [7.364, 7.682, 6.022], [7.902, 3.769, 6.207], [4.679, 5.724, 10.11], [2.96, 1.604, 10.034], [0.332, 0.782, 6.097], [10.494, 8.426, 7.387], [4.152, 2.028, 8.987], [10.331, 9.633, 8.476], [9.469, 2.91, 8.203], [0.857, 4.57, 8.971], [4.723, 3.605, 8.803], [6.106, 4.754, 13.898], [5.344, 0.933, 9.234], [10.488, 4.592, 6.499], [1.016, 7.548, 5.088], [10.316, 3.434, 9.531], [3.54, 8.05, 5.716], [9.413, 3.357, 6.642], [4.566, 6.038, 11.716], [1.026, 7.567, 14.25], [0.295, 0.471, 7.7], [4.831, 2.888, 14.748], [10.304, 8.426, 5.757], [6.859, 4.555, 10.592], [1.853, 0.997, 5.661], [1.486, 0.909, 10.34], [6.112, 6.572, 12.072], [4.554, 4.384, 14.187], [0.268, 5.097, 13.282], [0.328, 6.159, 14.547], [9.912, 2.078, 5.775], [6.963, 6.157, 5.718], [6.326, 0.716, 14.157], [0.446, 2.053, 9.987], [3.625, 4.202, 5.82], [1.872, 6.428, 7.219], [3.686, 7.355, 11.878], [7.718, 8.297, 9.136], [3.944, 9.361, 10.157], [5.742, 4.702, 9.397], [2.754, 9.508, 12.522], [3.558, 1.579, 7.589], [3.666, 2.724, 5.13], [3.162, 1.15, 13.764], [5.125, 9.809, 9.138], [1.13, 10.299, 14.243], [4.324, 0.111, 5.515], [2.386, 6.914, 5.735], [5.187, 4.408, 6.187], [7.48, 7.823, 7.621], [7.38, 5.98, 11.21], [4.714, 9.126, 6.06], [2.556, 3.998, 7.043], [7.927, 7.007, 10.095], [9.49, 4.436, 12.495], [6.063, 9.656, 13.785], [3.722, 5.117, 15.362], [6.7, 4.818, 6.564], [1.29, 4.928, 7.455], [9.717, 4.079, 10.902], [8.945, 9.355, 9.221], [6.402, 5.714, 23.882], [1.152, 8.468, 22.122], [2.808, 5.545, 17.071], [1.143, 5.74, 21.93], [7.32, 8.694, 14.154], [6.192, 7.257, 16.089], [9.007, 1.82, 18.551], [4.656, 8.47, 22.11], [4.654, 0.495, 21.925], [6.402, 0.464, 23.878], [7.389, 4.912, 16.039], [2.899, 5.715, 23.876], [9.904, 9.588, 22.419], [8.15, 1.751, 23.514], [2.977, 3.467, 20.276], [8.15, 7.0, 23.512], [1.173, 3.094, 19.548], [1.486, 4.297, 18.072], [9.281, 6.439, 15.061], [4.652, 1.753, 23.508], [4.65, 3.218, 22.119], [4.437, 7.502, 19.897], [4.728, 9.247, 14.684], [9.901, 8.153, 23.946], [2.677, 7.499, 16.432], [6.165, 0.004, 18.779], [6.399, 8.155, 23.934], [4.836, 3.016, 19.557], [4.651, 7.005, 23.503], [6.327, 4.14, 20.382], [6.399, 2.905, 23.943], [9.465, 3.126, 16.403], [1.147, 3.216, 22.119], [9.899, 5.711, 23.882], [8.158, 8.465, 22.121], [10.088, 10.213, 18.379], [9.897, 4.335, 22.412], [9.898, 2.903, 23.939], [4.424, 1.278, 18.524], [9.902, 9.341, 20.246], [8.137, 7.812, 19.687], [2.898, 4.336, 22.412], [1.066, 1.199, 18.821], [2.905, 8.154, 23.933], [1.35, 8.875, 15.724], [9.905, 0.462, 23.891], [8.05, 3.181, 19.885], [2.659, 6.581, 19.553], [2.899, 2.904, 23.939], [2.904, 9.587, 22.408], [8.157, 0.489, 21.934], [4.653, 5.74, 21.926], [1.215, 8.962, 18.425], [1.15, 1.751, 23.511], [2.906, 0.463, 23.876], [6.358, 6.766, 19.592], [6.434, 9.251, 20.32], [8.092, 9.561, 18.433], [6.392, 5.694, 17.672], [6.402, 4.336, 22.413], [8.148, 3.211, 22.119], [1.148, 7.002, 23.51], [6.592, 1.754, 19.675], [4.866, 4.19, 17.994], [8.149, 5.739, 21.93], [1.093, 7.732, 20.057], [9.898, 6.8, 19.696], [2.902, 9.042, 20.405], [1.147, 0.493, 21.93], [4.574, 9.047, 18.557], [6.408, 9.588, 22.408], [4.555, 8.39, 16.581], [0.942, 5.526, 15.933], [9.421, 5.25, 17.0], [8.138, 7.056, 17.733], [2.994, 10.088, 16.512], [7.266, 6.427, 14.361], [10.111, 8.886, 16.626], [2.114, 0.256, 13.184], [8.713, 1.954, 17.002], [4.532, 0.897, 15.449], [8.482, 5.786, 12.368], [1.356, 0.894, 11.991], [7.959, 8.83, 16.33], [3.982, 4.857, 12.675], [7.214, 2.054, 16.717], [6.044, 9.985, 16.785], [7.978, 4.51, 18.475], [8.691, 3.356, 13.331], [7.119, 2.997, 14.693], [9.963, 3.777, 20.314], [2.814, 10.395, 18.721], [4.499, 6.649, 17.849], [9.257, 0.599, 16.518]]}, "structure_after_r2SCAN": {"cell_angstrom": [10.5, 10.5, 29.0], "elements": "O O Si O O O O Si O O O Si O O O Si O Si Si O O O O O O O Si O Si Si O O O Si O O Si O Si O Si O O O O Si O O Si O Si O O O O Si O O Si O O Si Si O O Si Si O Si Si O O O O Hf O O O O O O O O O Hf Hf O Hf Hf O O Hf O Hf O O O Hf O Hf Hf O O O O O O Hf Hf O O O Hf Hf O O Hf O Hf O O Hf O O O Hf O O O O Hf Hf O Hf O O O Hf O O O O Hf Hf O Lu O O Lu O P P Lu O O Lu O O O O O Lu O Lu O O", "tags": "1000100110000110010010110010011010101111100110011111001110000100111100112212111222122212111221121121212122212211121212112222122111122211211121211111111111111111111111", "positions_angstrom": [[6.463, 9.088, 9.666], [10.329, 9.98, 5.279], [3.38, 1.358, 5.982], [6.757, 5.049, 8.176], [0.954, 9.956, 9.727], [6.169, 8.656, 5.478], [4.841, 9.188, 7.661], [4.067, 8.933, 11.681], [5.52, 9.452, 12.149], [3.032, 5.545, 5.054], [8.821, 7.913, 5.355], [7.364, 7.682, 6.022], [7.902, 3.769, 6.207], [4.716, 5.766, 10.062], [2.979, 1.59, 10.031], [0.332, 0.782, 6.097], [10.494, 8.426, 7.387], [4.164, 2.02, 8.988], [10.331, 9.633, 8.476], [9.469, 2.91, 8.203], [0.882, 4.55, 8.96], [4.723, 3.605, 8.803], [6.239, 4.672, 13.725], [5.362, 0.927, 9.213], [10.488, 4.592, 6.499], [1.016, 7.548, 5.088], [10.344, 3.411, 9.507], [3.54, 8.05, 5.716], [9.413, 3.357, 6.642], [4.62, 6.054, 11.677], [1.19, 7.538, 14.137], [0.295, 0.471, 7.7], [4.938, 2.856, 14.663], [10.304, 8.426, 5.757], [6.866, 4.532, 10.572], [1.853, 0.997, 5.661], [1.505, 0.894, 10.34], [6.172, 6.582, 12.016], [4.687, 4.347, 14.084], [0.388, 5.098, 13.144], [0.48, 6.136, 14.426], [9.912, 2.078, 5.775], [6.963, 6.157, 5.718], [6.445, 0.688, 14.027], [0.474, 2.035, 9.957], [3.625, 4.202, 5.82], [1.872, 6.428, 7.219], [3.748, 7.367, 11.876], [7.726, 8.291, 9.132], [3.933, 9.356, 10.118], [5.746, 4.7, 9.39], [2.799, 9.528, 12.479], [3.558, 1.579, 7.589], [3.666, 2.724, 5.13], [3.218, 1.152, 13.734], [5.135, 9.803, 9.134], [1.19, 10.279, 14.221], [4.324, 0.111, 5.515], [2.386, 6.914, 5.735], [5.187, 4.408, 6.187], [7.48, 7.823, 7.621], [7.425, 5.954, 11.164], [4.714, 9.126, 6.06], [2.556, 3.998, 7.043], [7.976, 6.985, 10.053], [9.587, 4.43, 12.425], [6.18, 9.63, 13.644], [3.928, 5.141, 15.264], [6.7, 4.818, 6.564], [1.29, 4.928, 7.455], [9.731, 4.077, 10.836], [8.936, 9.368, 9.198], [6.534, 5.607, 23.684], [1.284, 8.361, 21.923], [2.97, 5.485, 16.988], [1.276, 5.633, 21.732], [7.434, 8.652, 13.966], [6.351, 7.21, 15.946], [9.168, 1.737, 18.387], [4.788, 8.363, 21.911], [4.787, 0.388, 21.726], [6.535, 0.357, 23.679], [7.526, 4.847, 15.881], [3.032, 5.608, 23.677], [10.037, 9.481, 22.22], [8.283, 1.644, 23.316], [3.108, 3.36, 20.09], [8.283, 6.893, 23.313], [1.294, 3.006, 19.386], [1.604, 4.221, 17.929], [9.426, 6.402, 14.929], [4.784, 1.646, 23.31], [4.783, 3.112, 21.921], [4.605, 7.424, 19.711], [4.855, 9.194, 14.537], [10.034, 8.046, 23.748], [2.831, 7.43, 16.32], [6.327, -0.077, 18.592], [6.532, 8.048, 23.735], [4.958, 2.932, 19.357], [4.784, 6.898, 23.305], [6.441, 4.045, 20.183], [6.532, 2.798, 23.744], [9.62, 3.065, 16.25], [1.28, 3.109, 21.92], [10.031, 5.604, 23.684], [8.29, 8.358, 21.923], [10.226, 10.154, 18.199], [10.03, 4.228, 22.213], [10.031, 2.796, 23.741], [4.578, 1.227, 18.249], [10.05, 9.243, 20.044], [8.292, 7.733, 19.494], [3.031, 4.229, 22.213], [1.22, 1.124, 18.64], [3.038, 8.047, 23.734], [1.493, 8.805, 15.647], [10.038, 0.355, 23.692], [8.172, 3.1, 19.702], [2.799, 6.508, 19.292], [3.032, 2.797, 23.74], [3.037, 9.48, 22.209], [8.29, 0.382, 21.735], [4.785, 5.633, 21.728], [1.368, 8.904, 18.21], [1.282, 1.644, 23.312], [3.039, 0.356, 23.677], [6.52, 6.686, 19.426], [6.566, 9.155, 20.133], [8.225, 9.508, 18.26], [6.535, 5.626, 17.505], [6.534, 4.229, 22.215], [8.281, 3.104, 21.92], [1.281, 6.895, 23.312], [6.72, 1.669, 19.488], [4.943, 4.153, 17.835], [8.282, 5.632, 21.731], [1.245, 7.657, 19.845], [10.061, 6.716, 19.475], [3.04, 8.944, 20.209], [1.28, 0.386, 21.731], [4.738, 8.987, 18.384], [6.541, 9.481, 22.21], [4.702, 8.32, 16.416], [1.103, 5.479, 15.794], [9.575, 5.203, 16.863], [8.286, 6.995, 17.558], [3.144, 10.016, 16.362], [7.391, 6.363, 14.236], [10.225, 8.822, 16.477], [2.16, 0.262, 13.168], [8.872, 1.893, 16.839], [4.664, 0.861, 15.378], [8.547, 5.752, 12.298], [1.379, 0.903, 11.986], [8.099, 8.778, 16.144], [4.06, 4.835, 12.594], [7.368, 1.996, 16.588], [6.188, 9.934, 16.602], [8.11, 4.439, 18.309], [8.843, 3.313, 13.25], [7.249, 2.933, 14.564], [10.084, 3.689, 20.129], [2.97, 10.336, 18.535], [4.68, 6.599, 17.695], [9.395, 0.545, 16.334]]}, "run_times": ["melt and quench of 2 cells with the learned potential PET-MAD, 64 runs (166 atoms): 4,031 to 7,036 s each on 4 vCPUs (AMD EPYC).", "r²SCAN relaxation, 126 runs (166 atoms): 109 to 1,159 s each on 16 vCPUs (AMD EPYC, Intel Xeon).", "HSE06 single point, 4 runs (166 atoms): 487 to 1,197 s each on 16 vCPUs (AMD EPYC, Intel Xeon)."]}